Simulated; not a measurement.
{"formula": "CaPt2Si2", "space_group": "P4/nmm", "property": "surface energy and work function", "of": {"face": "(1 0 1)", "termination": "half a plane of Ca, with PtSi at 0.98 Å beneath it as cut"}, "method": {"name": "r²SCAN on a slab", "program": "dft", "known_error": "In our r²SCAN tests, work functions were 0.2 eV too low on average and up to 0.7 (37 faces of 16 crystals), and five elements' mean surface energies within 21% of measurement; compounds' are untested."}, "notes": ["The surface stress is rough: in our test on one face of a metal, it went from 0.8 to 1.9 N/m with the mesh and the thickness.", "The cut leaves half of one plane on each side, and a face that ends in a whole plane can have very different values.", "The cut breaks 22.2 Ca–Si (3.20 to 3.21 Å), 13.3 Ca–Pt (3.18 to 3.28 Å), 8.9 Pt–Si (2.44 to 2.46 Å) and 4.4 Pt–Pt (2.96 Å) bonds per nm², for the two new faces together.", "The slab is bare and stoichiometric. A learned potential (PET-OMat) chose its cut and starting positions, from which r²SCAN relaxed it. A reconstruction may have been missed, and no other thickness was tried.", "The values leave out spin–orbit coupling."], "structure": {"origin_choice": 2, "cell": {"a": 4.181, "c": 9.94}, "sites": [["Ca", "2c", 0.25, 0.25, 0.2549], ["Pt", "2a", 0.75, 0.25, 0], ["Pt", "2c", 0.25, 0.25, 0.6264], ["Si", "2b", 0.75, 0.25, 0.5], ["Si", "2c", 0.25, 0.25, 0.8686]], "relaxed_in": "r²SCAN", "starting_structure": "a calculated one from the Open Quantum Materials Database", "slab": {"atoms": 30, "thickness_A": 11.6, "surface_cell": {"a": 4.18, "b": 10.78, "gamma": 90.0}}}, "values": {"surface_energy_J_per_m2": 1.16, "work_function_eV": 3.38, "tensile_surface_stress_averaged_over_directions_N_per_m": 1.4, "outer_atoms_move_out_from_slab_middle_A": {"Ca": -0.28}}, "ground_state": {"method": "r²SCAN", "program": "dft", "energy_above_hull_meV_per_atom": 0, "magnetic_order": "none"}, "notes_on_the_results": {"notes": ["Another cut of this face gives 1.21 J/m², as the mean of its two sides."]}, "run_times": {"this_property": ["The learned potential PET-OMat, first guess at the structure, which DFT may not use (10 atoms): 9 s on 4 vCPUs (Intel Xeon).", "The learned potential PET-OMat, screening and relaxations of candidate slabs, 3 runs (at most 112 atoms): from 42 s (1 face) to 4.0 min (13 faces) on 16 vCPUs, summing to 5.5 min.", "r²SCAN relaxation in a fixed cell, 5 runs (cell with vacuum): from 24 s (30 atoms, 36 k-points, 6 steps) to 45 s (30 atoms, 36 k-points, 5 steps) on 16 vCPUs, summing to 3.0 min.", "r²SCAN single point, 9 runs: from 8 s (10 atoms, 1,183 k-points) to 72 s (30 atoms, 78 k-points, cell with vacuum) on 16 vCPUs, summing to 4.3 min.", "Together these used 3.4 vCPU-hours.", "These runs were for 5 cuts of its faces together."]}}